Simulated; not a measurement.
{"formula": "Hf3C2O", "space_group": "C2/m", "property": "optical response and colour of a metal", "method": {"name": "r²SCAN", "program": "dft", "known_error": "In our tests on 21 metals, its reflectance near 633 nm missed the measured one by 4 percentage points in the median, but by 19 to 28 in copper, TiN and AuAl₂, and in an earlier test by 38 in VN."}, "notes": ["The spectrum is that of independent particles, without local fields or spin–orbit coupling. The free electrons' damping isn't calculated, but taken as 0.1 eV. The transitions between bands are smeared by 0.1 eV, and their lifetimes, which would smooth peaks and dips, are left out.", "A reflectance is a flat surface's at normal incidence, and the colour is that of its mirror reflection in daylight. They and ε are means over polarisations. The film is free-standing and has that mean ε, and the sunlight is AM1.5G. The sphere is far smaller than the wavelength, and a value for a range is a mean over photon energy. The dip is the lowest clear local minimum from 390 to 750 nm, and its place is only rough.", "The lowest plasmon is taken as the first energy at which ε₁ rises through zero with an ε₂ under 2, or under 5 if that zero is sharp. The strongest peak of energy loss can lie far higher. Over 8 eV ε₁ often grazes zero, so the plasmon can be many eV wide, and another zero could have counted. Its energy hasn't been tested against measurement."], "values": {"unscreened_plasma_energy_of_free_electrons_eV": 4.6, "least_unscreened_plasma_energy_over_polarisations_eV": 3.88, "polarisation_of_plasmon_and_onset": "in the direction in which the crystal conducts best", "lowest_plasmon_eV": 20.21, "interband_onset_eV": null, "reflectance_percent": {"450 nm": 25, "550 nm": 46, "633 nm": 58, "650 nm": 60}, "permittivity_at_633_nm": {"ε1": -4.8, "ε2": 7.8}, "dip_in_reflectance": {"wavelength_nm": 410, "reflectance_percent": 23}, "interband_ε2": {"0.5 eV": 48, "0.75 eV": 31, "1 eV": 34, "1.25 eV": 25, "1.5 eV": 12, "2 eV": 7.4, "3 eV": 4.6, "5 eV": 7.0}, "plasmonic_quality_−ε1/ε2_at_633_nm": 0.61, "colour_CIELAB": {"L*": 74, "a*": 6, "b*": 27, "C*": 28}, "sunlight_absorbed_by_an_opaque_piece_percent": 41, "daylight_through_a_10_nm_film_percent": 55, "width_of_hyperbolic_range_eV": 0.0, "absorption_of_a_small_sphere_in_water_um2_per_um3": {"400 to 700 nm": 31, "700 to 1350 nm": 5.6}, "mean_interband_ε2_from_800_to_2500_nm": 28}, "structure": {"cell": {"a": 10.889, "b": 3.255, "c": 9.24, "beta": 115.58}, "sites": [["Hf", "4i", 0.0076, 0, 0.2563], ["Hf", "4i", 0.3351, 0, 0.4245], ["Hf", "4i", 0.3453, 0, 0.9129], ["C", "2a", 0, 0, 0], ["C", "2c", 0, 0, 0.5], ["C", "4i", 0.3355, 0, 0.6691], ["O", "4i", 0.3287, 0, 0.1554]], "relaxed_in": "r²SCAN", "starting_structure": "a calculated one from the Alexandria database"}, "ground_state": {"method": "r²SCAN", "program": "dft", "energy_above_hull_meV_per_atom": 46, "magnetic_order": "none"}, "notes_on_the_results": {"notes": ["The free electrons' plasma energy is 4.60 eV (5.7 along b, 4.0 at 52° from c and 3.9 at 26° from a). The plasmon is given for light polarised in the direction in which the crystal conducts best. That polarisation's ε₁ first rises through zero at 2.42 eV, but with an ε₂ of 3.8 that is too damped to count as a plasmon. With such a loss a zero counts only if its width is under a fifth of its energy, and this one's width is 0.84 eV. The lowest zero that is sharp, or has little loss, is the plasmon at 20.21 eV.", "For light polarised in the direction in which the crystal conducts best, the ε₂ of the transitions between bands is already over 1 at 0.3 eV, the lowest energy that is looked at, so no onset is given. A clear window, in which it stays under 1 just above the plasmon, is looked for only where the plasmon lies under 5 eV.", "At 633 nm, by axis, ε is −8.5 + 7.3i nearly perpendicular to the ab plane, −4.9 + 4.6i along b and −1.0 + 12i at 3° from a. Depending on the polarisation, the reflectance runs from 46 to 68%, a contrast of 21 points by the unrounded values.", "Between 0.5 and 5 eV, a small sphere of it in water absorbs with its most prominent peak at 2.28 eV, where its cross-section for each volume is 43 μm² per μm³ and ε is −1.6 + 3.6i for the polarisation that absorbs most. The sphere's plasmon needs ε₁ near −3.5 and a small ε₂.", "From 0.73 eV to 1.11 eV, ε₁ is negative for one polarisation and positive for another, and that is the widest of several such stretches. But to count as hyperbolic it has to be larger in size than ε₂ in both, and no such range is 0.05 eV wide. Within that stretch it comes nearest at 0.89 eV, where ε is −53 + 20i along b and 4.4 + 31i at 21° from a."]}, "run_times": {"this_property": ["r²SCAN single point with independent-particle optics (12 atoms, 432 k-points, 78 empty bands): 67 min on 16 vCPUs (AMD EPYC)."]}}